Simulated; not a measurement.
{"formula": "TaS3", "space_group": "C2/m", "property": "a calculation that gave no result", "of": {"calculation": "HSE06 with spin–orbit coupling"}, "method": {"name": "HSE06 with spin–orbit coupling, for the crystal as relaxed in r²SCAN+rVV10", "program": "dft"}, "structure": {"cell": {"a": 20.056, "b": 3.348, "c": 15.172, "beta": 112.26}, "sites": [["Ta", "4i", 0.151, 0, 0.4506], ["Ta", "4i", 0.1512, 0, 0.951], ["Ta", "4i", 0.3276, 0, 0.7883], ["S", "4i", 0.1033, 0, 0.269], ["S", "4i", 0.1029, 0, 0.0849], ["S", "4i", 0.2741, 0, 0.592], ["S", "4i", 0.2689, 0, 0.2599], ["S", "4i", 0.2738, 0, 0.9316], ["S", "4i", 0.3804, 0, 0.1832], ["S", "4i", 0.3795, 0, 0.446], ["S", "4i", 0.4493, 0, 0.1091], ["S", "4i", 0.45, 0, 0.5889]], "relaxed_in": "r²SCAN+rVV10", "starting_structure": "a measured one from the Crystallography Open Database"}, "ground_state": {"method": "r²SCAN+rVV10", "program": "dft", "energy_above_hull_meV_per_atom": 0, "magnetic_order": "none"}, "notes_on_the_results": {"notes": ["The run with spin–orbit coupling didn't finish."]}, "run_times": {"this_calculation": ["r²SCAN+SOC single point with band energies (24 atoms, 60 k-points, with a search for the band edges over many further k-points): 39 s on 16 vCPUs (AMD EPYC).", "HSE06+SOC single point with band energies, unfinished (24 atoms, 45 k-points, bands at 4 k-points): 10 h on 32 vCPUs (AMD EPYC).", "Together these used 320 vCPU-hours."]}}